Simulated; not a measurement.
{"material": "amorphous Al₆₃La₃₇ oxide", "family": "amorphous high-κ oxides", "design": {"base": "Al", "second": "La", "second_percent": 37, "third": null, "third_percent": 0, "fourth": null, "fourth_percent": 0, "nitrogen": 0}, "nominal_atomic_percent": {"Al": 25.2, "La": 14.8, "O": 60.0}, "method": "One cell of this glass, which learned potentials quenched from the melt and DFT then relaxed. One cell's values scatter about the glass's. Springs kept the hot anions from pairing. So fast a quench leaves more disorder than a real glass has, and the composition may really crystallise or unmix. VASP then calculated the cells in r²SCAN+rVV10 at one k-point, without spin. A cell counts as relaxed if no force is over 0.15 eV/Å. A learned potential proposes how the ions follow a strain or a field, and directions in which it slides are pinned. That can leave one cell's modulus a fifth too high. The moduli are Voigt's averages, an upper bound. Neighbours are counted within 1.32 times the cation's usual distance to its three nearest anions, and their means are over the cations. The mean bond length averages each kind of bond's median. The formation energy is from the elements' crystals and molecules, whose runs had their own cutoff and k-meshes, with no correction. The electrons' responses are plain r²SCAN's. The spectrum is of independent electrons on a finer mesh, with the empty bands raised by HSE06's shift. Tauc's line is fitted where α is 30,000 to 200,000 per cm, and no gap is given where it ends well below the cells' lowest transitions. The index is at 633 nm, from ε∞ in a finite field, with that spectrum's dispersion.", "check_against_measurements": {"summary": "Against measurements on dense films and bulk glasses of oxides and oxynitrides, this method's mean error, and its root-mean-square error in a change, were: density 1% low and 5% (45 cases); Young's modulus 18% low and 21% (29 cases); index 1% high and 3% (34 cases); dielectric constant κ 3% low and 37% (76 cases); Tauc gap 13% low and 23% (31 cases, and 1 with no value). Over amorphous materials of all sorts, they were 1% high and 2% for 50 bond lengths, and 1% high and 13% for 53 coordination numbers. No formation energy or thermal conductivity was compared.", "properties": {"density": {"bar": "met", "least_change_taken_as_resolved": "12%"}, "Young's modulus": {"bar": "missed, with an error in a change of 21% (23% among films), against a bar of 11% and 64% for predicting no change", "least_change_taken_as_resolved": "26%"}, "refractive index": {"bar": "missed, with an error in a change of 4.1% among films, against a bar of 3.5% and 19% for predicting no change", "least_change_taken_as_resolved": "7%"}, "dielectric constant κ": {"bar": "missed, with an error in a change of 37% (45% among films), against a bar of 15% and 90% for predicting no change", "least_change_taken_as_resolved": "57%"}, "Tauc gap": {"bar": "missed, with an error in a change of 23%, against a bar of 9% and 39% for predicting no change", "least_change_taken_as_resolved": "26%"}, "mean bond length": {"bar": "missed, with an error in a change of 2.7% among films, against a bar of 2% and 22% for predicting no change", "least_change_taken_as_resolved": "4%"}, "mean coordination number": {"bar": "missed, with an error in a change of 13% (15% among films), against a bar of 10% and 69% for predicting no change", "least_change_taken_as_resolved": "17%"}}}, "atoms_in_the_cell": {"Al": 25, "La": 15, "O": 60}, "density_g_per_cm3": 4.619, "youngs_modulus_gpa": 108.102, "mean_coordination": 5.325, "mean_bond_length_angstrom": 2.139, "formation_energy_ev_per_atom": -3.461, "bulk_modulus_gpa": 83.806, "shear_modulus_gpa": 42.062, "failures": [], "structure_from_the_learned_potential": {"cubic_cell_side_angstrom": 10.985, "positions_angstrom": {"Al": [[5.732, 3.76, 8.045], [3.111, 2.746, 5.465], [4.446, 5.025, 5.304], [2.655, 9.873, 8.925], [10.961, 10.652, 2.117], [8.583, 6.891, 1.298], [4.874, 6.513, 7.6], [6.74, 4.403, 0.031], [5.082, 5.349, 2.071], [8.259, 10.609, 9.051], [2.1, 5.454, 1.83], [5.205, 10.876, 3.436], [7.881, 9.892, 1.9], [8.409, 5.581, 9.099], [7.34, 8.081, 6.878], [2.692, 7.908, 6.452], [10.505, 8.572, 10.679], [10.642, 2.896, 2.354], [2.176, 6.93, 9.469], [8.811, 6.143, 6.251], [10.926, 0.356, 9.982], [0.157, 2.057, 5.052], [6.005, 2.156, 5.43], [8.434, 1.806, 0.302], [3.622, 4.668, 10.13]], "La": [[2.753, 2.375, 2.043], [5.8, 7.848, 4.069], [2.159, 10.624, 4.989], [10.805, 7.7, 3.598], [5.321, 10.785, 7.359], [2.401, 2.139, 8.687], [7.91, 4.32, 3.806], [0.284, 4.238, 10.549], [8.799, 2.631, 7.534], [10.753, 8.529, 7.501], [2.976, 8.679, 1.648], [0.726, 4.933, 6.842], [8.384, 10.768, 5.073], [5.411, 0.774, 0.006], [5.677, 7.942, 10.579]], "O": [[9.765, 4.516, 8.811], [0.851, 4.158, 1.929], [4.825, 7.134, 1.878], [4.647, 1.061, 2.272], [7.386, 6.839, 5.553], [9.402, 2.993, 1.141], [6.345, 9.272, 6.002], [6.989, 4.547, 8.998], [7.634, 2.159, 4.865], [9.448, 9.97, 2.759], [1.728, 6.886, 2.705], [5.442, 5.537, 3.936], [0.417, 7.47, 9.667], [1.408, 8.503, 5.437], [8.716, 4.441, 6.15], [0.092, 10.176, 0.369], [2.777, 4.459, 5.756], [6.76, 10.037, 3.248], [3.189, 9.429, 7.246], [4.879, 9.68, 0.726], [3.502, 4.578, 2.384], [2.888, 8.523, 10.009], [2.861, 3.212, 10.979], [6.685, 4.509, 1.844], [8.18, 0.336, 7.438], [7.55, 8.326, 1.158], [1.862, 2.129, 4.395], [5.099, 5.12, 0.118], [5.374, 4.993, 6.856], [8.88, 8.921, 6.37], [10.415, 6.618, 5.768], [0.586, 1.956, 10.125], [7.729, 0.377, 1.005], [4.013, 9.582, 3.7], [10.18, 3.096, 4.003], [2.307, 5.883, 0.077], [4.386, 3.417, 9.022], [3.744, 0.211, 9.297], [6.596, 10.278, 9.444], [1.779, 4.507, 8.851], [4.728, 3.205, 4.874], [9.431, 9.348, 9.464], [3.213, 1.417, 6.582], [1.005, 10.541, 8.764], [5.384, 0.587, 5.042], [8.069, 5.861, 10.857], [4.1, 6.955, 5.992], [6.209, 2.314, 7.192], [10.168, 7.587, 1.069], [10.791, 0.342, 5.124], [8.589, 6.849, 7.899], [9.198, 0.984, 9.841], [6.061, 7.68, 8.113], [1.228, 9.732, 2.898], [3.892, 6.234, 9.036], [1.795, 7.032, 7.65], [0.427, 1.344, 2.133], [7.021, 2.661, 10.739], [0.155, 2.649, 6.716], [8.803, 6.308, 2.929]]}}, "structure_relaxed_by_dft": {"cubic_cell_side_angstrom": 11.016, "positions_angstrom": {"Al": [[5.766, 3.787, 8.058], [3.147, 2.747, 5.473], [4.482, 5.039, 5.332], [2.652, 9.902, 8.978], [10.987, 10.672, 2.113], [8.617, 6.908, 1.302], [4.888, 6.552, 7.636], [6.749, 4.419, 0.019], [5.088, 5.364, 2.08], [8.294, 10.648, 9.082], [2.1, 5.46, 1.838], [5.217, 10.899, 3.472], [7.895, 9.91, 1.913], [8.425, 5.611, 9.118], [7.375, 8.107, 6.893], [2.696, 7.947, 6.493], [10.525, 8.6, 10.703], [10.692, 2.89, 2.327], [2.167, 6.949, 9.517], [8.81, 6.135, 6.236], [10.971, 0.39, 10.019], [0.18, 2.088, 5.046], [6.05, 2.159, 5.453], [8.439, 1.805, 0.309], [3.626, 4.686, 10.146]], "La": [[2.784, 2.387, 2.041], [5.809, 7.868, 4.085], [2.138, 10.654, 4.998], [10.82, 7.71, 3.623], [5.337, 10.808, 7.388], [2.436, 2.157, 8.712], [7.984, 4.269, 3.754], [0.262, 4.278, 10.564], [8.849, 2.638, 7.524], [10.76, 8.532, 7.537], [2.978, 8.686, 1.674], [0.775, 4.971, 6.872], [8.412, 10.799, 5.082], [5.415, 0.76, 0.019], [5.686, 7.928, 10.635]], "O": [[9.788, 4.547, 8.814], [0.85, 4.166, 1.909], [4.813, 7.144, 1.882], [4.637, 1.031, 2.293], [7.399, 6.883, 5.556], [9.412, 2.992, 1.154], [6.382, 9.315, 6.032], [7.009, 4.565, 9.043], [7.678, 2.131, 4.868], [9.469, 9.997, 2.766], [1.71, 6.887, 2.72], [5.437, 5.562, 3.942], [0.393, 7.46, 9.706], [1.393, 8.536, 5.489], [8.645, 4.435, 6.133], [0.077, 10.216, 0.36], [2.807, 4.46, 5.78], [6.769, 10.059, 3.259], [3.206, 9.451, 7.307], [4.886, 9.685, 0.718], [3.507, 4.586, 2.387], [2.851, 8.55, 10.078], [2.933, 3.182, 11.001], [6.695, 4.543, 1.838], [8.265, 0.336, 7.462], [7.556, 8.329, 1.193], [1.889, 2.139, 4.4], [5.108, 5.149, 0.11], [5.402, 5.036, 6.885], [8.928, 8.929, 6.349], [10.435, 6.576, 5.767], [0.581, 2.002, 10.111], [7.738, 0.371, 1.018], [4.013, 9.611, 3.735], [10.229, 3.104, 3.977], [2.317, 5.883, 0.089], [4.393, 3.465, 9.007], [3.736, 0.221, 9.351], [6.611, 10.363, 9.449], [1.817, 4.559, 8.912], [4.773, 3.22, 4.909], [9.421, 9.344, 9.493], [3.225, 1.417, 6.597], [0.995, 10.564, 8.806], [5.417, 0.594, 5.068], [8.097, 5.89, 10.883], [4.101, 6.985, 6.026], [6.26, 2.334, 7.214], [10.19, 7.636, 1.081], [10.822, 0.376, 5.126], [8.608, 6.856, 7.888], [9.228, 0.976, 9.896], [6.095, 7.707, 8.143], [1.222, 9.754, 2.901], [3.901, 6.281, 9.075], [1.796, 7.073, 7.695], [0.443, 1.335, 2.114], [7.024, 2.666, 10.784], [0.165, 2.707, 6.701], [8.853, 6.3, 2.927]]}}, "run_times": ["melt and quench on the learned potential PET-MAD-S 1.6 (with VASP's single points, to correct its pressure), 6 runs (100 atoms): 4,044 to 7,472 s each on 4 vCPUs (AMD EPYC, Intel Xeon).", "r²SCAN+rVV10 relaxation in VASP, 6 runs (100 atoms): 426 to 933 s each on 16 vCPUs (AMD EPYC).", "r²SCAN response to a field in VASP, 4 runs (100 atoms): 1,415 to 2,165 s each on 16 vCPUs (AMD EPYC, Intel Xeon).", "r²SCAN+rVV10 force constants in VASP, 4 runs (100 atoms): 587 to 1,072 s each on 16 vCPUs (AMD EPYC, Intel Xeon).", "r²SCAN+rVV10 elastic constants in VASP, 6 runs (100 atoms): 1,031 to 2,334 s each on 16 vCPUs (AMD EPYC, Intel Xeon).", "HSE06 levels in VASP, 4 runs (100 atoms): 151 to 404 s each on 16 vCPUs (AMD EPYC, Intel Xeon).", "r²SCAN optical spectrum in VASP, 4 runs (100 atoms): 725 to 1,015 s each on 16 vCPUs (AMD EPYC).", "a step, with no result: 4,207 s on 16 vCPUs (AMD EPYC)."]}